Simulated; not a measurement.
{"formula": "NaCl", "space_group": "Fm-3m", "property": "relaxed structure and ground state", "method": {"name": "RPBE", "program": "dft", "in_general": "The crystal is relaxed with density functional theory in a plane-wave PAW code, using RPBE, a GGA functional, with spin. DFT starts from a learned potential's guess (PET-MAD or PET-OMat) where that lies near the starting structure, and from the starting structure too where the guess goes far. A few collinear magnetic orders are tried wherever a moment survives, and the relaxation keeps the starting symmetry unless such an order lowers it. All this is at 0 K, for perfectly ordered crystals, without zero-point energy, spin–orbit coupling, a Hubbard U or long-range dispersion forces."}, "values": {"volume_Å3_per_atom": 24.91, "density_g_per_cm3": 1.95, "formation_energy_eV_per_atom": -1.795, "band_gap_eV": 5.05, "least_direct_gap_eV": 5.05, "magnetic_order": "none"}, "structure": {"cell": {"a": 5.841}, "sites": [["Na", "4a", 0, 0, 0], ["Cl", "4b", 0.5, 0.5, 0.5]], "relaxed_in": "RPBE", "starting_structure": "a measured one from the Crystallography Open Database", "before_relaxation": {"space_group": "Fm-3m", "cell": {"a": 5.639}, "sites": [["Na", "4a", 0, 0, 0], ["Cl", "4b", 0.5, 0.5, 0.5]]}}, "measured": ["Measured at 295 K: a = 5.639 Å (Jürgens et al., Inorganic Chemistry, 2000; COD 4300180). The relaxed volume is 11.1% larger."], "notes_on_the_results": {"notes": ["Relaxed NaCl: space group Fm-3m, 2 atoms in the primitive cell, 24.91 Å³ per atom, 1.95 g/cm³", "Neighbours: Na has 6 Cl at 2.92 Å [NaCl₆ octahedron]. Cl has 6 Na at 2.92 Å.", "Formation energy: −1.795 eV per atom, from bcc Na (space group Im-3m) and Cl₂ molecules.", "Magnetism: no moments survive from a start with parallel spins.", "Band gap (RPBE): 5.05 eV, direct, at Γ."]}, "run_times": {"this_calculation": ["RPBE single point, 2 runs (2 atoms): 1 s (6×6×6 k-mesh, spin-polarised) and 1 s (9×9×9 k-mesh) on 4 vCPUs (Intel Xeon).", "RPBE relaxation (2 atoms, 6×6×6 k-mesh, 5 steps): 4 s on 4 vCPUs (Intel Xeon).", "RPBE single point with band energies, 2 runs (2 atoms, 6×6×6 k-mesh): 1 s (bands at 45 k-points) and 2 s (bands at 2 k-points) on 4 vCPUs (Intel Xeon).", "Together these used 36 vCPU-seconds."]}}